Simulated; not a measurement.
{"material": "P6/mmm BaAg₅(0001) on P6/mmm YCu₅(0001)", "family": "joints between two conductors", "design": {"substrate": "YCu5", "film": "BaAg5", "fit": 1}, "method": "One abrupt interface between two stoichiometric slabs in vacuum, at 0 K, with the film strained to the substrate. Indices are on the axes of each space group's standard setting. Each crystal was relaxed beforehand in r²SCAN+rVV10 in VASP. The learned potential PET-MAD ranked its faces and endings, and with D3 chose the arrangement, and but for magnetic metals and some other magnets set the film's thinning and inner displacements and each slab's far face, which DFT holds as they are. r²SCAN+rVV10 in our DFT code (PAW, 480 eV, dipole correction) relaxed up to 6 Å on each side of the interface, and the same atoms of each slab alone, for up to three pairs of endings. The values are those of the pair with the highest work of separation less the cost of its two cuts, which is the potential's less what the bare slabs gain in DFT.", "check_against_measurements": {"summary": "The works were compared with published values for 30 pairs. The 6 pairs of solid elements, whose values rest on estimated surface energies, were 0.27 J/m² off (root mean square), but the 24 of a metal on a carbide, nitride or boride, mostly measured as liquid drops and then raised by 28% (the median by which the solid metals' calculated surface energies exceed their liquids' measured surface tensions), were 1.3 J/m² too high on average, and their differences hardly beat predicting none (1.15 against 1.26 J/m²). The work functions of 41 faces, nearly all of elements, were 0.31 eV off, and 0.11 eV too low on average. Works between other compounds, and the distance, are unchecked. About a fifth of the library was added after this comparison: most of its magnets, ordered alloys and semimetals, every crystal of over 24 atoms, and those with Pr, Nd or a noble gas.", "properties": {"work of separation": {"bar": "missed, with an error in a change of 1.18 J/m², against a bar of 0.45 and 1.44 for predicting no change", "least_change_taken_as_resolved": "1.45 J/m²"}, "contact potential": {"bar": "missed, with an error in a change of 0.41 eV, against a bar of 0.30 and 0.82 for predicting no change", "least_change_taken_as_resolved": "0.45 eV"}}}, "warnings": ["Nothing tests how far the two crystals would react in time, or whether this interface could be grown. Other faces, endings or oxygen contents can give very different values."], "substrate": {"formula": "YCu5", "space_group": "P6/mmm", "lattice_lengths_A": [4.995, 4.995, 4.01], "face": "(0001)", "cells_in_the_ending": 1, "outer_planes_before_relaxing": "Cu₃, YCu₂ at 2.0 Å", "on_the_relaxed_bare_face": "each element's outermost atom lies at a depth of 0.0 Å for Cu and 1.8 Å for Y", "bare_work_function_eV": 4.62}, "film": {"formula": "BaAg5", "space_group": "P6/mmm", "lattice_lengths_A": [5.825, 5.825, 4.541], "face": "(0001)", "cells_in_the_ending": 1, "outer_planes_before_relaxing": "Ag₃, BaAg₂ at 2.3 Å", "on_the_relaxed_bare_face": "each element's outermost atom lies at a depth of 0.0 Å for Ag and 2.0 Å for Ba", "note": "The lattice lengths are the unstrained crystal's, and the bare levels the strained film's.", "bare_work_function_eV": 4.21}, "fit": "3 cells of BaAg₅(0001) on 4 of YCu₅(0001), with [01-10] along [11-20], in 86.4 Å² and 126 atoms; the film is strained by −1.0% and −1.0% in the plane and +1.1% along its normal", "values": {"work_of_separation_J_per_m2": 2.57, "shortest_distance_across_A": 2.6, "contact_potential_eV": -0.41}, "standard_errors": {"work_of_separation_J_per_m2": 0.09, "contact_potential_eV": 0.25, "shortest_distance_across_A": 0.03}, "definitions": {"work_of_separation_J_per_m2": "The energy to part the interface into two relaxed slabs, with the film still strained.", "shortest_distance_across_A": "The shortest distance between an atom of the substrate and one of the film.", "contact_potential_eV": "The film's work function less the substrate's, on the bare faces that join.", "standard_errors": "Rough allowances for tied endings, a field in a slab, charge in r²SCAN's bands or a semimetal's gap on the k-mesh. They aren't statistical, and leave out the method's own error."}, "search": ["the learned potential PET-MAD, with D3's dispersion, relaxed 32 placings of 4 pairs of endings, and has a work of separation of 2.71 J/m² for this one", "YCu₅ ends, before relaxing and in one cell of its face, in Cu₃, YCu₂ at 2.0 Å", "BaAg₅ ends, before relaxing and in one cell of its face, in Ag₃, BaAg₂ at 2.3 Å"], "other_endings": ["in the same DFT with YCu₅ ending in YCu₂, Cu₃ at 2.0 Å, which ranks 0.17 J/m² behind: contact potential +0.08 eV and work of separation 2.40 J/m², with a bare work function of 4.12 eV for YCu₅ and Ag–Cu nearest across (its joined cell's furthest atom, of Y, moved 0.41 Å)", "in the same DFT with BaAg₅ ending in BaAg₂, Ag₃ at 2.3 Å, which ranks 0.46 J/m² behind: contact potential −1.69 eV and work of separation 2.12 J/m², with a bare work function of 2.93 eV for BaAg₅ and Ag–Cu nearest across (its joined cell's furthest atom, of Ag, moved 1.14 Å; less sure, for the start of a reaction or of mixing)", "another pair of endings ties with the first, in this ranking or in the potential's alone, so its values could have come first"], "bonding": "shortest distance across 2.60 Å (Ag–Cu, the film's atom first); contacts within 1.17 times their covalent radii and 0.7 Å of both atoms' shortest: Ag–Cu 41.7 per nm² at 2.60–2.86 Å, Ag–Y 3.5 per nm² at 3.25 Å", "structure": {"cell_A": [[9.99, 0.0, 0.0], [-4.995, 8.651, 0.0], [0.0, 0.0, 38.4]], "symbols": "Y Cu Cu Cu Cu Cu Y Cu Cu Cu Cu Cu Y Cu Cu Cu Cu Cu Y Cu Cu Cu Cu Cu Y Cu Cu Cu Cu Cu Y Cu Cu Cu Cu Cu Y Cu Cu Cu Cu Cu Y Cu Cu Cu Cu Cu Y Cu Cu Cu Cu Cu Y Cu Cu Cu Cu Cu Y Cu Cu Cu Cu Cu Y Cu Cu Cu Cu Cu Ba Ag Ag Ag Ag Ag Ba Ag Ag Ag Ag Ag Ba Ag Ag Ag Ag Ag Ba Ag Ag Ag Ag Ag Ba Ag Ag Ag Ag Ag Ba Ag Ag Ag Ag Ag Ba Ag Ag Ag Ag Ag Ba Ag Ag Ag Ag Ag Ba Ag Ag Ag Ag Ag", "substrate_atoms": 72, "positions_from_the_learned_potential_A": [[9.99, 0.0, 7.6], [0.0, 2.89, 7.37], [2.5, 1.44, 7.37], [3.75, 2.16, 9.39], [-0.0, 4.33, 9.39], [1.25, 2.16, 9.39], [-0.0, 0.0, 11.44], [-0.0, 2.88, 11.39], [2.5, 1.44, 11.39], [3.74, 2.16, 13.38], [-0.0, 4.32, 13.37], [1.25, 2.16, 13.38], [-4.99, 8.65, 15.52], [-0.0, 2.89, 15.34], [2.5, 1.44, 15.36], [3.72, 2.14, 17.38], [0.07, 4.32, 17.32], [1.28, 2.14, 17.38], [7.49, 4.33, 7.6], [-2.5, 7.21, 7.37], [-0.0, 5.77, 7.37], [1.25, 6.49, 9.39], [2.5, 0.0, 9.39], [-1.25, 6.49, 9.39], [-2.5, 4.33, 11.44], [-2.5, 7.21, 11.39], [0.0, 5.77, 11.39], [1.25, 6.49, 13.38], [-2.5, 8.65, 13.38], [-1.25, 6.49, 13.37], [7.49, 4.32, 15.7], [-2.5, 7.2, 15.34], [-0.0, 5.76, 15.34], [1.28, 6.5, 17.38], [2.5, 0.03, 17.38], [-1.21, 6.55, 17.32], [4.99, 0.0, 7.6], [5.0, 2.89, 7.37], [7.49, 1.44, 7.37], [-1.25, 2.16, 9.39], [4.99, 4.33, 9.39], [6.24, 2.16, 9.39], [4.99, 0.0, 11.44], [4.99, 2.88, 11.39], [7.49, 1.44, 11.39], [8.74, 2.16, 13.37], [5.0, 4.32, 13.37], [6.24, 2.16, 13.37], [-0.0, 8.65, 15.52], [5.0, 2.89, 15.34], [7.49, 1.44, 15.34], [-1.21, 2.1, 17.31], [4.92, 4.32, 17.32], [6.21, 2.1, 17.31], [2.49, 4.33, 7.6], [2.5, 7.21, 7.37], [4.99, 5.77, 7.37], [-3.75, 6.49, 9.39], [7.49, 0.0, 9.39], [3.75, 6.49, 9.39], [2.5, 4.33, 11.44], [2.5, 7.21, 11.39], [5.0, 5.77, 11.39], [-3.74, 6.49, 13.37], [2.5, 8.65, 13.38], [3.75, 6.49, 13.38], [2.5, 4.33, 15.52], [2.5, 7.21, 15.36], [5.0, 5.76, 15.34], [-3.78, 6.55, 17.32], [2.5, 8.62, 17.38], [3.72, 6.5, 17.38], [-2.5, 4.33, 31.03], [5.83, 1.45, 30.75], [4.16, 4.32, 30.76], [7.5, 1.45, 28.47], [5.0, 5.76, 28.47], [5.0, 2.88, 28.47], [-2.49, 4.32, 26.18], [5.83, 1.44, 26.18], [4.17, 4.32, 26.18], [7.49, 1.42, 23.88], [4.97, 5.78, 23.88], [4.97, 2.87, 23.88], [-2.5, 4.33, 21.68], [5.76, 1.33, 21.64], [4.03, 4.33, 21.64], [7.49, 1.53, 19.5], [5.07, 5.72, 19.5], [5.07, 2.92, 19.5], [2.5, 7.21, 31.03], [0.83, 4.34, 30.75], [-0.84, 7.21, 30.76], [2.5, 4.33, 28.47], [0.01, 8.65, 28.47], [0.0, 5.77, 28.47], [2.5, 7.21, 26.18], [0.84, 4.32, 26.18], [-0.83, 7.21, 26.18], [2.5, 4.33, 23.93], [0.0, 8.65, 23.93], [0.02, 5.78, 23.88], [2.5, 7.21, 20.99], [0.97, 4.33, 21.63], [-0.76, 7.33, 21.63], [2.5, 4.33, 18.76], [0.0, 8.65, 18.76], [-0.07, 5.72, 19.5], [2.5, 1.45, 31.03], [-4.16, 7.22, 30.75], [9.15, 1.44, 30.76], [-2.49, 7.21, 28.47], [0.01, 2.88, 28.47], [0.0, 0.0, 28.47], [2.5, 1.44, 26.18], [-4.16, 7.21, 26.18], [-0.83, 1.44, 26.18], [-2.5, 7.24, 23.87], [0.02, 2.87, 23.87], [-4.99, 8.65, 23.93], [2.5, 1.44, 20.99], [5.76, 7.33, 21.63], [9.22, 1.32, 21.64], [-2.5, 7.13, 19.5], [-0.07, 2.92, 19.5], [0.0, 0.0, 18.76]], "relaxed_positions_A": [[9.99, 0.0, 7.6], [0.0, 2.89, 7.37], [2.5, 1.44, 7.37], [3.75, 2.16, 9.39], [-0.0, 4.33, 9.39], [1.25, 2.16, 9.39], [-0.0, 0.0, 11.44], [0.0, 2.88, 11.39], [2.5, 1.44, 11.39], [3.75, 2.16, 13.39], [0.0, 4.33, 13.38], [1.25, 2.16, 13.39], [-4.99, 8.65, 15.52], [-0.0, 2.89, 15.37], [2.5, 1.44, 15.37], [3.72, 2.15, 17.38], [0.04, 4.33, 17.34], [1.27, 2.15, 17.39], [7.49, 4.33, 7.6], [-2.5, 7.21, 7.37], [-0.0, 5.77, 7.37], [1.25, 6.49, 9.39], [2.5, 0.0, 9.39], [-1.25, 6.49, 9.39], [-2.5, 4.33, 11.44], [-2.5, 7.21, 11.39], [0.0, 5.77, 11.39], [1.25, 6.49, 13.39], [-2.5, 8.65, 13.39], [-1.25, 6.49, 13.38], [7.49, 4.33, 15.62], [-2.5, 7.21, 15.36], [0.0, 5.76, 15.36], [1.27, 6.5, 17.38], [2.5, 0.03, 17.38], [-1.22, 6.54, 17.34], [4.99, 0.0, 7.6], [5.0, 2.89, 7.37], [7.49, 1.44, 7.37], [-1.25, 2.16, 9.39], [4.99, 4.33, 9.39], [6.24, 2.16, 9.39], [4.99, 0.0, 11.44], [4.99, 2.88, 11.39], [7.49, 1.44, 11.39], [8.74, 2.16, 13.38], [5.0, 4.33, 13.38], [6.24, 2.16, 13.38], [0.0, 8.65, 15.51], [4.99, 2.89, 15.36], [7.5, 1.44, 15.36], [-1.23, 2.12, 17.34], [4.95, 4.32, 17.34], [6.22, 2.11, 17.34], [2.49, 4.33, 7.6], [2.5, 7.21, 7.37], [4.99, 5.77, 7.37], [-3.75, 6.49, 9.39], [7.49, 0.0, 9.39], [3.75, 6.49, 9.39], [2.5, 4.33, 11.44], [2.5, 7.21, 11.39], [5.0, 5.77, 11.39], [-3.75, 6.49, 13.38], [2.5, 8.65, 13.39], [3.75, 6.49, 13.39], [2.5, 4.33, 15.52], [2.5, 7.21, 15.37], [5.0, 5.76, 15.37], [-3.76, 6.53, 17.34], [2.5, 8.62, 17.39], [3.72, 6.5, 17.39], [-2.5, 4.33, 31.1], [5.82, 1.46, 30.82], [4.16, 4.32, 30.83], [7.5, 1.45, 28.54], [5.0, 5.76, 28.54], [5.0, 2.89, 28.54], [-2.5, 4.33, 26.25], [5.83, 1.44, 26.25], [4.16, 4.33, 26.25], [7.5, 1.43, 23.95], [4.97, 5.78, 23.95], [4.98, 2.88, 23.95], [-2.5, 4.33, 21.63], [5.77, 1.34, 21.7], [4.04, 4.33, 21.7], [7.49, 1.51, 19.54], [5.08, 5.72, 19.53], [5.06, 2.92, 19.54], [2.49, 7.21, 31.1], [0.83, 4.34, 30.82], [-0.84, 7.21, 30.83], [2.5, 4.33, 28.54], [0.01, 8.65, 28.54], [0.0, 5.77, 28.54], [2.5, 7.21, 26.25], [0.83, 4.33, 26.25], [-0.83, 7.21, 26.25], [2.5, 4.33, 23.99], [0.0, 8.65, 23.99], [0.01, 5.77, 23.95], [2.5, 7.21, 21.0], [0.96, 4.32, 21.7], [-0.77, 7.31, 21.7], [2.5, 4.33, 18.77], [0.0, 8.65, 18.76], [-0.06, 5.73, 19.54], [2.49, 1.45, 31.1], [-4.17, 7.22, 30.82], [9.15, 1.44, 30.83], [-2.49, 7.22, 28.54], [0.01, 2.88, 28.54], [0.0, 0.0, 28.54], [2.5, 1.44, 26.25], [-4.16, 7.21, 26.25], [-0.83, 1.44, 26.25], [-2.5, 7.22, 23.95], [0.02, 2.87, 23.95], [-4.99, 8.65, 23.99], [2.5, 1.44, 21.01], [5.76, 7.32, 21.7], [9.22, 1.34, 21.7], [-2.5, 7.14, 19.54], [-0.08, 2.93, 19.53], [0.0, -0.0, 18.77]], "largest_force_eV_per_A": 0.021}, "run_times": ["structure search with the learned potential PET-MAD and D3 (126 atoms): 246 s on 16 vCPUs (AMD EPYC).", "r²SCAN+rVV10 relaxation of a slab in our DFT code, 7 runs (54 to 126 atoms): 43 to 1,314 s each on 16 vCPUs (AMD EPYC, Intel Xeon).", "r²SCAN+rVV10 single point of a slab in our DFT code, 7 runs (54 to 126 atoms): 51 to 882 s each on 16 vCPUs (AMD EPYC, Intel Xeon)."]}